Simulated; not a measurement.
{"formula": "(CH6N3)(BF4)", "space_group": "R3m", "property": "band gap under pressure", "method": {"name": "r²SCAN+rVV10, from cells of slightly less and more volume with the shape and atoms relaxed, at 0 K", "program": "dft", "known_error": "In our tests of r²SCAN on nine mostly stiff crystals without moments, the gap's dE/d ln V was on average 1.0 eV from the measured one and its dE/dP 7 meV per GPa, though a soft crystal's error per GPa can be many times that."}, "notes": ["Its molecules, chains or layers are only weakly bound to one another, so the modulus, and any slope per GPa, is rough.", "The remaining notes are on the crystal's structure and ground state.", "In a crystal of molecules, the gap in r²SCAN+rVV10 was typically 35 to 45% narrower than by G₀W₀ in our tests."], "caution": "Some of these results are doubtful; see the notes after them.", "values": {"gap_slope_with_pressure_meV_per_GPa": -49.7, "gap_slope_with_log_volume_eV": 0.83, "least_direct_gap_slope_with_log_volume_eV": 0.54, "hydrostatic_bulk_modulus_GPa": 16.7}, "structure": {"cell": {"a": 7.356, "c": 8.255}, "sites": [["C", "3a", 0, 0, 0], ["H", "18c", 0.0275, 0.2903, 1.0033], ["B", "3a", 0, 0, 0.5863], ["N", "9b", 0.1044, 0.8956, 0.9992], ["F", "3a", 0, 0, 0.4185], ["F", "9b", 0.2297, 0.7703, 0.3123]], "relaxed_in": "r²SCAN+rVV10", "starting_structure": "a measured one from the Crystallography Open Database"}, "ground_state": {"method": "r²SCAN+rVV10", "program": "dft", "energy_above_hull_meV_per_atom": 8, "band_gap_eV": 6.23, "magnetic_order": "none"}, "notes_on_the_results": {"notes": ["With 2% less and more volume (steps of 0.02 in ln V), and the shape and atoms relaxed, the pressure changes by +0.37 and −0.30 GPa, which is a bulk modulus of 16.7 GPa. Each 1% of volume changes a by 0.10% and c by 0.80%.", "The r²SCAN+rVV10 gap changes by −17 meV when squeezed and by +16 meV when stretched, so dE/d ln V is 0.83 eV and dE/dP is −49.7 meV per GPa.", "The least direct gap changes by −11 meV when squeezed and by +11 meV when stretched, so its dE/d ln V is 0.54 eV and its dE/dP is −32.5 meV per GPa.", "A slope of under 1 eV in the volume is within the method's error, so even its sign is unsure.", "The remaining notes are on the crystal's structure and ground state.", "Its volume ends 12% smaller and its cell's c ends 9% shorter than in the measured structure from which it began. The calculation leaves out thermal and zero-point expansion."]}, "run_times": {"this_property": ["r²SCAN+rVV10 relaxation in a fixed cell, 5 runs (15 atoms, 275 k-points): from 6 s (2 steps) to 9 s (5 steps) on 16 vCPUs, summing to 38 s.", "r²SCAN+rVV10 single point with band energies, 3 runs (15 atoms): from 7 s (80 k-points, bands at 25 k-points) to 9 s (108 k-points, bands at 44 k-points) on 4 vCPUs (Intel Xeon), summing to 25 s.", "Together these used 12 vCPU-minutes."]}}